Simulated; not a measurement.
{"formula": "C12H2AgCl2N4", "space_group": "P2/c", "property": "phonon spectrum", "method": {"name": "harmonic phonons by finite displacements in r²SCAN+rVV10", "program": "The DFT code for the forces and phonopy 4.13 for the interpolation, with our own scripts for the force constants and sums", "known_error": "In our tests on crystals that r²SCAN makes metals without moments, the entropy at 298 K was typically 2% from the measured one and at worst 13% too low (13 crystals), the highest optical frequency at Γ, without any longitudinal shift, typically 4% and at worst 14% (14), and the zone's boundary wasn't tested."}, "notes": ["The force constants are from frozen waves at 8 distinct wavevectors, on a superlattice that is at least 6 Å across. The softest waves were calculated again with more k-points.", "The electrons are smeared by 0.15 eV, which weakens any anomaly that comes from the Fermi surface.", "The sums over the modes are given whether or not the crystal survives to each temperature, and leave out anharmonicity, thermal expansion and the electrons' part.", "The k-points can move a metal's low modes far: in our tests a denser mesh raised one by half in one metal, and made a large imaginary one real in another.", "An instability that the Fermi surface causes between the calculated wavevectors could be missed, as could a weak one to a uniform strain.", "The Debye temperature is that of a Debye spectrum with the same mean frequency, and can lie far from the usual one, which rests on the sound waves.", "Wavevectors q are in the reciprocal axes of the conventional cell."], "caution": "Some of these results are doubtful; see the notes after them.", "values": {"has_imaginary_modes": null, "highest_frequency_cm-1": 3192, "optical_frequencies_at_gamma_cm-1": [24, 25, 27, 36, 41, 50, 58, 61, 65, 66, 75, 77, 77, 82, 96, 98, 104, 110, 119, 121, 124, 145, 147, 159, 169, 171, 176, 183, 185, 208, 209, 213, 215, 231, 231, 232, 253, 257, 258, 279, 280, 281, 296, 321, 322, 371, 372, 403, 403, 443, 443, 456, 458, 461, 461, 462, 462, 471, 472, 558, 558, 562, 563, 584, 584, 604, 605, 635, 636, 640, 641, 663, 663, 664, 665, 688, 689, 715, 715, 857, 858, 875, 875, 891, 891, 1033, 1034, 1069, 1070, 1100, 1100, 1199, 1199, 1214, 1215, 1295, 1296, 1308, 1308, 1351, 1351, 1390, 1401, 1461, 1463, 1470, 1471, 1510, 1513, 1604, 1611, 2212, 2212, 2217, 2217, 2247, 2248, 2255, 2256, 3190, 3190, 3191, 3192], "frequencies_at_zone_boundary_cm-1": {"q = (0, 0, 1/2)": [10, 10, 19, 19, 33, 33, 41, 41, 46, 46, 59, 59, 74, 74, 77, 77, 88, 88, 101, 101, 118, 118, 120, 120, 146, 146, 164, 164, 173, 173, 184, 184, 209, 209, 214, 214, 231, 231, 242, 242, 257, 257, 279, 279, 290, 290, 321, 321, 371, 371, 403, 403, 443, 443, 457, 457, 461, 461, 462, 462, 471, 471, 558, 558, 562, 562, 584, 584, 604, 604, 636, 636, 641, 641, 663, 663, 664, 664, 688, 688, 715, 715, 858, 858, 875, 875, 891, 891, 1034, 1034, 1070, 1070, 1100, 1100, 1199, 1199, 1214, 1214, 1295, 1295, 1308, 1308, 1351, 1351, 1395, 1395, 1462, 1462, 1471, 1471, 1511, 1511, 1608, 1608, 2212, 2212, 2217, 2217, 2247, 2247, 2255, 2255, 3190, 3190, 3192, 3192], "q = (1/2, 1/2, 0)": [20, 21, 40, 46, 49, 64, 71, 80, 84, 94, 105, 106, 111, 111, 116, 116, 128, 129, 140, 140, 141, 145, 146, 147, 150, 155, 167, 172, 178, 179, 191, 198, 204, 206, 222, 228, 231, 240, 247, 256, 257, 258, 282, 285, 288, 300, 318, 319, 362, 364, 402, 403, 450, 450, 456, 457, 464, 464, 465, 465, 471, 472, 559, 559, 570, 570, 590, 590, 603, 603, 632, 632, 639, 641, 661, 663, 664, 665, 685, 686, 714, 714, 847, 848, 880, 881, 897, 897, 1030, 1030, 1065, 1065, 1098, 1098, 1198, 1198, 1212, 1212, 1288, 1288, 1307, 1307, 1349, 1349, 1363, 1363, 1464, 1464, 1470, 1470, 1511, 1511, 1593, 1593, 2213, 2213, 2214, 2214, 2237, 2240, 2250, 2251, 3190, 3190, 3191, 3192], "q = (1/2, 1/2, 1/2)": [21, 21, 42, 42, 55, 55, 80, 80, 87, 87, 104, 104, 113, 113, 115, 115, 129, 129, 140, 140, 142, 142, 150, 150, 151, 151, 172, 172, 175, 175, 194, 194, 206, 206, 227, 227, 234, 234, 247, 247, 262, 262, 281, 281, 295, 295, 319, 319, 363, 363, 402, 402, 450, 450, 457, 457, 464, 464, 465, 465, 471, 471, 559, 559, 570, 570, 590, 590, 603, 603, 632, 632, 640, 640, 662, 662, 665, 665, 686, 686, 714, 714, 847, 847, 881, 881, 896, 896, 1030, 1030, 1065, 1065, 1098, 1098, 1198, 1198, 1212, 1212, 1288, 1288, 1307, 1307, 1349, 1349, 1363, 1363, 1465, 1465, 1470, 1470, 1511, 1511, 1593, 1593, 2213, 2213, 2214, 2214, 2238, 2238, 2250, 2250, 3190, 3190, 3192, 3192], "q = (1/2, 0, 0)": [28, 38, 39, 43, 49, 56, 57, 59, 60, 62, 65, 67, 70, 70, 73, 88, 88, 94, 98, 99, 105, 105, 121, 133, 139, 143, 159, 159, 168, 175, 188, 188, 194, 198, 210, 219, 230, 236, 246, 254, 257, 259, 281, 282, 282, 295, 318, 319, 358, 364, 403, 403, 444, 444, 457, 459, 460, 461, 461, 462, 468, 472, 558, 558, 562, 562, 584, 584, 605, 606, 636, 636, 640, 640, 663, 663, 663, 665, 688, 688, 715, 715, 854, 855, 875, 875, 892, 892, 1028, 1028, 1067, 1068, 1097, 1097, 1200, 1200, 1214, 1214, 1291, 1291, 1308, 1309, 1352, 1352, 1385, 1388, 1461, 1461, 1470, 1470, 1510, 1511, 1604, 1607, 2217, 2217, 2220, 2220, 2241, 2245, 2250, 2252, 3190, 3190, 3192, 3192], "q = (1/2, 0, 1/2)": [33, 33, 41, 41, 56, 56, 57, 57, 62, 62, 64, 64, 68, 68, 82, 82, 91, 91, 94, 94, 110, 110, 125, 125, 141, 141, 161, 161, 171, 171, 188, 188, 194, 194, 216, 216, 233, 233, 248, 248, 258, 258, 282, 282, 290, 290, 319, 319, 361, 361, 403, 403, 444, 444, 458, 458, 461, 461, 461, 461, 470, 470, 558, 558, 562, 562, 584, 584, 606, 606, 636, 636, 640, 640, 663, 663, 664, 664, 688, 688, 715, 715, 855, 855, 875, 875, 891, 891, 1028, 1028, 1067, 1067, 1097, 1097, 1200, 1200, 1214, 1214, 1291, 1291, 1308, 1308, 1352, 1352, 1386, 1386, 1461, 1461, 1470, 1470, 1511, 1511, 1605, 1605, 2217, 2217, 2220, 2220, 2243, 2243, 2252, 2252, 3190, 3190, 3192, 3192], "q = (0, 1/2, 0)": [35, 39, 46, 50, 53, 69, 79, 85, 94, 99, 99, 104, 110, 113, 113, 126, 127, 131, 136, 138, 141, 146, 147, 150, 162, 163, 171, 173, 178, 186, 187, 188, 209, 215, 216, 218, 234, 234, 244, 251, 257, 258, 279, 282, 284, 293, 316, 317, 359, 360, 402, 403, 447, 447, 458, 458, 464, 465, 465, 466, 470, 472, 559, 559, 569, 570, 590, 590, 605, 605, 633, 633, 640, 642, 661, 663, 665, 665, 685, 685, 715, 715, 848, 848, 880, 880, 897, 897, 1028, 1028, 1064, 1064, 1097, 1097, 1199, 1200, 1213, 1213, 1287, 1288, 1307, 1307, 1350, 1350, 1363, 1365, 1465, 1465, 1470, 1471, 1512, 1512, 1591, 1593, 2212, 2212, 2213, 2213, 2238, 2241, 2250, 2251, 3190, 3190, 3192, 3192], "q = (0, 1/2, 1/2)": [38, 38, 45, 45, 62, 62, 84, 84, 94, 94, 102, 102, 113, 113, 120, 120, 128, 128, 137, 137, 143, 143, 150, 150, 162, 162, 171, 171, 183, 183, 188, 188, 213, 213, 217, 217, 234, 234, 247, 247, 258, 258, 280, 280, 289, 289, 317, 317, 360, 360, 402, 402, 447, 447, 458, 458, 465, 465, 465, 465, 471, 471, 559, 559, 569, 569, 590, 590, 605, 605, 633, 633, 641, 641, 662, 662, 665, 665, 685, 685, 715, 715, 848, 848, 880, 880, 897, 897, 1028, 1028, 1064, 1064, 1097, 1097, 1199, 1199, 1213, 1213, 1288, 1288, 1307, 1307, 1350, 1350, 1364, 1364, 1465, 1465, 1471, 1471, 1512, 1512, 1592, 1592, 2212, 2212, 2213, 2213, 2240, 2240, 2251, 2251, 3190, 3190, 3192, 3192]}, "dispersion_cm-1": {"(ζ, 0, 0)": {"ζ = 0": [0, 0, 0, 24, 25, 27, 36, 41, 50, 58, 61, 65, 66, 75, 77, 77, 81, "…", 2256, 3190, 3190, 3191, 3192], "ζ = 1/4*": [21, 24, 31, 36, 39, 43, 46, 51, 53, 57, 63, 63, 71, 72, 77, "…", 2253, 2254, 3190, 3190, 3192, 3192], "ζ = 1/2": [28, 38, 39, 43, 49, 56, 57, 59, 60, 62, 65, 67, 69, 70, 73, "…", 2250, 2252, 3190, 3190, 3192, 3192]}, "(0, ζ, 0)": {"ζ = 0": [0, 0, 0, 24, 25, 27, 36, 41, 50, 58, 61, 65, 66, 75, 77, 77, 81, "…", 2256, 3190, 3190, 3191, 3192], "ζ = 1/4*": [15, 27, 34, 39, 47, 66, 70, 77, 77, 83, 84, 88, 89, 90, 97, "…", 2254, 3190, 3190, 3191, 3192], "ζ = 1/2": [35, 39, 46, 50, 53, 69, 79, 85, 94, 99, 99, 104, 110, 113, 113, "…", 2251, 3190, 3190, 3191, 3192]}, "(0, 0, ζ)": {"ζ = 0": [0, 0, 0, 24, 25, 27, 36, 41, 50, 58, 61, 65, 66, 75, 77, 77, 81, "…", 2256, 3190, 3190, 3191, 3192], "ζ = 1/4*": [6, 8, 19, 22, 23, 31, 36, 42, 48, 56, 58, 60, 71, 75, 75, "…", 2255, 3190, 3190, 3191, 3192], "ζ = 1/2": [10, 10, 19, 19, 33, 33, 41, 41, 46, 46, 59, 59, 74, 74, 77, 77, 88, 88, 101, 101, 118, 118, 120, 120, 146, 146, 164, 164, 173, 173, "…", 2217, 2217, 2247, 2247, 2255, 2255, 3190, 3190, 3192, 3192]}}, "density_of_states": {"bin_width_cm-1": 200, "percent_of_modes": [26, 14, 14, 11, 5, 6, 8, 6, 1, 0, 0, 6, 0, 0, 0, 3]}, "mean_frequency_cm-1": 763, "mean_frequency_by_element_cm-1": {"Ag": 68, "C": 837, "N": 532, "H": 1664, "Cl": 224}, "debye_temperature_of_the_mean_frequency_K": 1463, "widest_gap_cm-1": 934, "branch_groups": [{"branches": 42, "range_cm-1": [0, 263], "kinetic_energy_percent": {"N": 35, "C": 30, "Cl": 20, "Ag": 14}}, {"branches": 4, "range_cm-1": [279, 300], "kinetic_energy_percent": {"C": 61, "N": 25}}, {"branches": 2, "range_cm-1": [316, 322], "kinetic_energy_percent": {"Cl": 57, "C": 33}}, {"branches": 2, "range_cm-1": [358, 372], "kinetic_energy_percent": {"C": 48, "Cl": 31, "N": 21}}, {"branches": 2, "range_cm-1": [402, 403], "kinetic_energy_percent": {"C": 92}}, {"branches": 2, "range_cm-1": [443, 450], "kinetic_energy_percent": {"C": 75, "H": 20}}, {"branches": 8, "range_cm-1": [456, 472], "kinetic_energy_percent": {"C": 77, "N": 16}}, {"branches": 4, "range_cm-1": [558, 570], "kinetic_energy_percent": {"C": 86, "N": 11}}, {"branches": 2, "range_cm-1": [584, 590], "kinetic_energy_percent": {"C": 94}}, {"branches": 2, "range_cm-1": [603, 606], "kinetic_energy_percent": {"C": 78, "N": 13}}, {"branches": 4, "range_cm-1": [632, 642], "kinetic_energy_percent": {"C": 82, "N": 11}}, {"branches": 4, "range_cm-1": [661, 665], "kinetic_energy_percent": {"C": 79, "N": 13}}, {"branches": 2, "range_cm-1": [685, 689], "kinetic_energy_percent": {"C": 86}}, {"branches": 2, "range_cm-1": [714, 715], "kinetic_energy_percent": {"C": 83, "H": 17}}, {"branches": 2, "range_cm-1": [847, 858], "kinetic_energy_percent": {"C": 81, "N": 11}}, {"branches": 2, "range_cm-1": [875, 881], "kinetic_energy_percent": {"H": 67, "C": 33}}, {"branches": 2, "range_cm-1": [891, 897], "kinetic_energy_percent": {"H": 69, "C": 31}}, {"branches": 2, "range_cm-1": [1028, 1034], "kinetic_energy_percent": {"C": 89}}, {"branches": 2, "range_cm-1": [1064, 1070], "kinetic_energy_percent": {"C": 90}}, {"branches": 2, "range_cm-1": [1097, 1100], "kinetic_energy_percent": {"C": 61, "H": 36}}, {"branches": 2, "range_cm-1": [1198, 1200], "kinetic_energy_percent": {"C": 84, "N": 15}}, {"branches": 2, "range_cm-1": [1212, 1215], "kinetic_energy_percent": {"C": 72, "N": 14, "H": 13}}, {"branches": 2, "range_cm-1": [1287, 1296], "kinetic_energy_percent": {"H": 59, "C": 38}}, {"branches": 2, "range_cm-1": [1307, 1309], "kinetic_energy_percent": {"C": 78, "H": 19}}, {"branches": 2, "range_cm-1": [1347, 1352], "kinetic_energy_percent": {"C": 81, "H": 18}}, {"branches": 2, "range_cm-1": [1363, 1401], "kinetic_energy_percent": {"C": 91}}, {"branches": 4, "range_cm-1": [1461, 1471], "kinetic_energy_percent": {"C": 97}}, {"branches": 2, "range_cm-1": [1510, 1513], "kinetic_energy_percent": {"C": 78, "H": 22}}, {"branches": 2, "range_cm-1": [1591, 1611], "kinetic_energy_percent": {"C": 92}}, {"branches": 4, "range_cm-1": [2212, 2220], "kinetic_energy_percent": {"C": 63, "N": 37}}, {"branches": 4, "range_cm-1": [2237, 2256], "kinetic_energy_percent": {"C": 63, "N": 37}}, {"branches": 4, "range_cm-1": [3190, 3192], "kinetic_energy_percent": {"H": 92}}], "zero_point_energy_meV_per_atom": 141.9, "vibrational_free_energy_meV_per_atom": {"50 K": 141, "100 K": 139, "200 K": 130, "298 K": 116, "600 K": 46, "1000 K": -91}, "vibrational_entropy_J_per_K_mol_atoms": {"50 K": 2.3, "100 K": 5.6, "200 K": 11.5, "298 K": 16.4, "600 K": 27.7, "1000 K": 38.0}, "isochoric_heat_capacity_J_per_K_mol_atoms": {"50 K": 3.4, "100 K": 6.5, "200 K": 10.7, "298 K": 13.6, "600 K": 18.7, "1000 K": 21.6}, "isochoric_specific_heat_at_298_K_J_per_g_K": 0.748, "mean_on_site_force_constant_N_per_m": {"Ag": 44, "C": 756, "N": 622, "H": 230, "Cl": 171}, "rms_displacement_along_one_axis_at_298_K_Å": null, "rms_displacement_along_one_axis_at_0_K_Å": null, "rms_displacement_by_axis_at_298_K_Å": null}, "structure": {"cell": {"a": 6.724, "b": 3.473, "c": 22.503, "beta": 90.69}, "sites": [["Ag", "2e", 0, 0.1103, 0.25], ["C", "4g", 0.2968, 0.3122, 0.651], ["C", "4g", 0.332, 0.3614, 0.5272], ["C", "4g", 0.3376, 0.3768, 0.4665], ["C", "4g", 0.3821, 0.4492, 0.3299], ["C", "4g", 0.4747, 0.4517, 0.6268], ["C", "4g", 0.4932, 0.4815, 0.564], ["N", "4g", 0.1491, 0.2035, 0.6714], ["N", "4g", 0.2752, 0.3792, 0.2905], ["H", "4g", 0.1986, 0.2526, 0.5478], ["Cl", "4g", 0.1313, 0.2191, 0.4273]], "relaxed_in": "r²SCAN+rVV10", "starting_structure": "a measured one from the Crystallography Open Database"}, "ground_state": {"method": "r²SCAN+rVV10", "program": "dft", "energy_above_hull_meV_per_atom": 454, "magnetic_order": "none"}, "notes_on_the_results": {"notes": ["No mode is imaginary at the wavevectors that were calculated. Between them the interpolation dips to 10i cm⁻¹ in a few modes, which is probably its own error. Calculated directly at q = (0, 1/8, 0), where it gave 10i, the lowest mode is 19 cm⁻¹.", "The mode of 10 cm⁻¹ at q = (0, 0, 1/2) is within the calculation's noise of zero, and so might be imaginary.", "The zone's boundary is listed only where a wave doubles the cell. The softest mode there has 43% of its kinetic energy on Ag, 29% on C, 14% on N and 13% on Cl. Ag moves furthest.", "The displacements are unsettled and may be far off, and the sums at 50 to 200 K are less sure than the rest, since they rest on the longest waves, which the interpolation makes too soft.", "The dispersion's lines are in the reciprocal axes of the conventional cell, and run from Γ up to the wave that doubles the primitive cell. A point with * is interpolated, which is least sure for the lowest branches, and can make a real mode imaginary. On a superlattice under 10 Å across, a low mode with * can be off by half or more, as one was in our test of HfVGe. Here the interpolation may well make the lowest modes too soft. Only the lowest and the highest modes are listed, and … stands for the rest.", "The remaining notes are on the crystal's structure and ground state.", "The ground state's Fermi level lies about 0.4 eV above a gap of about 0.3 eV, with 2 electrons between them for every 42 atoms, and about 0.4 eV below a gap of about 1.9 eV, with 2 holes between them for every 42 atoms. A functional without exact exchange, or a high symmetry, can spread out a carrier that the real crystal traps."]}, "run_times": {"this_property": ["r²SCAN+rVV10 single point, 483 runs: from 23 s (42 atoms, 128 k-points) to 13 min (336 atoms, 12 k-points) on 16 vCPUs, summing to 22 h.", "phonopy, phonon spectrum and thermal properties from given force constants (42 atoms): 4 s on 4 vCPUs (AMD EPYC).", "phonopy, phonon density of states from given force constants (42 atoms): 3 s on 4 vCPUs (AMD EPYC).", "phonopy, phonon dispersion from given force constants (42 atoms): 2 s on 4 vCPUs (AMD EPYC).", "Together these used 348 vCPU-hours."]}}